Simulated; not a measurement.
{"formula": "Ti4MoNi3", "space_group": "Pmmm", "property": "Bader charges", "method": {"name": "r²SCAN, with Bader's analysis of the density", "program": "our DFT code", "known_error": "In our tests on over 100 crystals, our DFT code's and VASP's mean charges of an element differed by 0.01 e in the median, and by about 0.3 e at most, in perchlorates, where our DFT code's match a calculation with all the electrons."}, "notes": ["Sites are numbered by element in the order of the structure's list, and are given only where an element's atoms differ by 0.05 e or more.", "A Bader charge is not an oxidation state: in a salt it's usually smaller, and in an alloy it also counts how the atoms share the space.", "Our own script averages the atoms' charges, and gives any maximum of the density on a bond between two like atoms of a non-metal or metalloid to those atoms.", "Electrons between the atoms, as in an electride, count as an atom's unless the density has a maximum there.", "The remaining notes are on the crystal's structure and ground state.", "r²SCAN can give a metal moments that are too large, or that the real one lacks, and can choose the wrong order."], "values": {"mean_charges_e": {"Ti": 1.25, "Mo": -1.14, "Ni": -1.29}, "charges_of_unlike_sites_e": {"Ti1": 1.17, "Ti2": 1.33, "Ti3": 1.26, "Ni1": -1.23, "Ni2": -1.32}, "mean_basin_volumes_Å3": {"Ti": 10.2, "Mo": 19.9, "Ni": 16.9}}, "structure": {"cell": {"a": 3.141, "b": 4.228, "c": 8.388}, "sites": [["Ti", "1a", 0, 0, 0], ["Ti", "1c", 0, 0, 0.5], ["Ti", "2r", 0, 0.5, 0.2537], ["Mo", "1f", 0.5, 0.5, 0], ["Ni", "1h", 0.5, 0.5, 0.5], ["Ni", "2s", 0.5, 0, 0.2598]], "relaxed_in": "r²SCAN", "starting_structure": "a calculated one from the Alexandria database"}, "ground_state": {"method": "r²SCAN", "program": "our DFT code", "energy_above_hull_meV_per_atom": 40, "magnetic_order": "antiferromagnetic"}, "run_times": {"this_property": ["Our DFT code, r²SCAN single point with Bader charges (16 atoms, 384 k-points, spin-polarised): 89 s on 16 vCPUs (Intel Xeon)."]}}